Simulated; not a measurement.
{"formula": "HoPO4", "space_group": "I4_1/amd", "property": "the thermal expansion, the Grüneisen parameter, and the volume and bulk modulus when warm", "method": {"name": "quasi-harmonic phonons, starting from the crystal as relaxed in r²SCAN", "program": "The DFT code; the learned potential PET-OMat", "settings": {"functional": "PBEsol", "axes": false}, "run_in": "PBEsol", "by_quantity": ["bulk modulus: PBEsol, Reuss's bound at 300 K, on the crystal relaxed again in that", "Grüneisen parameter: PBEsol, quasi-harmonic to first order, at 300 K, on the crystal relaxed again in that", "heat capacity: PBEsol, quasi-harmonic to first order, at constant pressure, with the electrons' part, if any, at 300 K, on the crystal relaxed again in that", "linear thermal expansion: PBEsol, quasi-harmonic to first order, at 300 K, on the crystal relaxed again in that; a mean over directions", "mean linear thermal expansion: PBEsol, quasi-harmonic to first order, on the crystal relaxed again in that; a mean over directions"], "in_general": "Phonons at a few wavevectors are calculated with the crystal pulled and pushed, after relaxing it in the chosen functional. Grüneisen's relation gives the expansion, at the volume of 0 K. Further anharmonicity and magnetic disorder are left out. For 50 simple crystals at 300 K, PBEsol and r²SCAN were typically 5–10% off measurement, and one time in ten a quarter off (Adachi, 2009; Corruccini and Gniewek, 1961; others). The DFT code gives the forces and stresses. Our own scripts take the compliance and the phonons by finite differences, and sum over the modes. Learned potentials, on structures that they relaxed, usually guide the choice of wavevectors and swelling.", "caveats": ["Learned potentials only chose its wavevectors and screened its stability.", "This first-order formula was chosen here over the full quasi-harmonic one because it matched measured expansions better, and this crystal may have been among those compared.", "Our PAW files hold the 4f electrons of Ho in the core, as those of a trivalent ion, so its 4f moments and levels are left out unless a method treats that shell by name."]}, "values": {"mean_linear_thermal_expansion_at_300_K_by_PBEsol_in_10⁻⁶/K": 4.3, "mean_linear_thermal_expansion_from_300_to_1000_K_by_PBEsol_in_10⁻⁶/K": 5.4, "mean_Grüneisen_parameter_at_300_K_by_PBEsol": 0.79, "thermal_pressure_coefficient_at_300_K_by_PBEsol_in_MPa/K": 1.87, "Reuss_bulk_modulus_at_300_K_by_PBEsol_in_GPa": "143.8 (and 150.6 at 0 K without vibrations)", "heat_capacity_at_constant_pressure_at_300_K_by_PBEsol_in_J/(K·mol_of_atoms)": 16.9, "volume_at_300_K_with_vibrations_by_PBEsol_in_Å³_per_atom": "11.8 (and 11.70 without them)", "mean_linear_thermal_expansion_at_300_K_in_the_full_quasi-harmonic_approximation_by_PBEsol_in_10⁻⁶/K": 4.4, "share_of_the_positive_part_of_the_expansion_at_300_K_that_modes_with_a_negative_Grüneisen_parameter_cancel_by_PBEsol_in_%": 14}, "structure": {"origin_choice": 2, "cell": {"a": 6.862, "c": 5.993}, "sites": [["Ho", "4a", 0, 0.75, 0.125], ["P", "4b", 0, 0.25, 0.375], ["O", "16h", 0, 0.0746, 0.2146]], "relaxed_in": "r²SCAN", "starting_structure": "a measured one from the Crystallography Open Database"}, "notes_on_the_results": {"notes": ["Thermal expansion, quasi-harmonic to first order, in the DFT code with PBEsol, after relaxing the crystal again in that method, to 11.70 Å³ per atom. The phonons are frozen waves at 3 special wavevectors, in supercells of up to 48 atoms, with the crystal pulled and pushed by up to 0.8%. As a check, a set that samples the zone more coarsely (2 special wavevectors, in supercells of up to 24 atoms) gives a mean coefficient of 4.5 × 10⁻⁶/K and a mean Grüneisen parameter of 0.82. Both sets were chosen by the learned potential PET-OMat, which gives 4.9 × 10⁻⁶/K for the mean coefficient, on a structure that the potential relaxed and DFT didn't.", "At 300 K the mean linear coefficient is 4.3 × 10⁻⁶/K. The mean coefficient is 1.9 at 100 K, 3.4 at 200 K, 4.8 at 400 K, 5.2 at 500 K, 5.6 at 700 K, 5.9 at 1000 K and 6.0 at 1300 K, and averages 5.4 from 300 to 1000 K. The modes and the stiffness are kept as at 0 K, so a real crystal's coefficient usually rises further when hot.", "At 300 K the coefficient is the mean Grüneisen parameter, 0.79, times the heat capacity, 2.37 J/(K cm³), over three times the bulk modulus, 145.6 GPa by Reuss's bound, all at the volume that zero-point motion gives at 0 K. The first two multiply to the thermal pressure coefficient, by which the pressure rises at fixed volume: 1.87 MPa/K. The full quasi-harmonic approximation, which lets the crystal soften as it swells and here, as a simplification, takes each frequency as a straight line in the strain, gives 4.4 × 10⁻⁶/K, and in insulators tends to overshoot.", "The lowest third of the modes, at 157 cm⁻¹ on average and with 47% of their kinetic energy on Ho, have a Grüneisen parameter of 0.74, and add 1.9 × 10⁻⁶/K to the mean coefficient. For the middle third (376 cm⁻¹, 84% on O) those are 0.93 and 1.9, and for the highest (865 cm⁻¹, 71% on O) 0.59 and 0.5. In the coarser set of wavevectors the parameters differ from these by up to 0.06, and the frequencies by up to 1%. Modes with a negative Grüneisen parameter cancel 14% of what the rest adds. In the coarser set that share is 13%.", "Zero-point motion changes the static crystal's volume by +0.60%, and warming to 300 K by a further +0.22%, which makes 11.80 Å³ per atom. That takes the bulk modulus from the static crystal's 150.6 GPa to 143.8. The heat capacity at 300 K is 16.8 J/(K·mol of atoms) at constant volume, and 16.9 at constant pressure.", "The calculated modes' frequencies follow, in cm⁻¹ at the volume of 0 K, with each one's Grüneisen parameter under an even pressure in brackets. At q = (1/2, 0, 0), which stands for 50.0% of the zone: 40 (−1.94), 79 (0.91), 126 (1.43), 133 (2.44), 134 (2.84), 138 (1.21), 158 (−2.03), 188 (0.36), 195 (2.29), 200 (0.05), 214 (−0.53), 230 (0.43), 272 (1.25), 287 (1.20), 293 (2.41), 298 (1.93), 312 (0.80), 315 (1.66), 335 (0.42), 373 (0.21), 491 (0.43), 491 (0.10), 516 (0.33), 529 (0.39), 535 (0.29), 551 (0.33), 615 (0.54), 627 (0.54), 954 (0.88), 961 (0.86), 962 (0.88), 994 (0.86), 1002 (0.78), 1027 (0.81), 1053 (0.80), 1087 (0.82). At q = (0, 0, 1/2), which stands for 25.0% of the zone: 2 × 79 (1.23), 2 × 117 (−0.01), 147 (−2.78), 159 (1.10), 176 (0.85), 2 × 179 (0.38), 2 × 200 (2.50), 232 (−0.35), 276 (1.02), 2 × 293 (2.41), 308 (0.72), 320 (−0.18), 2 × 336 (1.14), 376 (0.21), 475 (0.42), 499 (0.62), 2 × 499 (0.16), 2 × 540 (0.30), 636 (0.52), 654 (0.53), 2 × 961 (0.89), 2 × 972 (0.84), 2 × 992 (0.80), 1023 (0.84), 1151 (0.72). At q = (1/2, 1/2, 1/2), which stands for 25.0% of the zone: 2 × 118 (2.10), 2 × 126 (2.48), 2 × 164 (−0.23), 2 × 167 (1.13), 2 × 194 (0.83), 2 × 222 (0.50), 2 × 285 (0.80), 2 × 302 (1.50), 2 × 316 (1.36), 2 × 354 (0.22), 2 × 486 (0.55), 2 × 515 (0.19), 2 × 533 (0.25), 2 × 641 (0.56), 2 × 951 (0.88), 2 × 985 (0.85), 2 × 995 (0.88), 2 × 1089 (0.74). Here q is in the reciprocal axes of the conventional cell.", "In DFT the crystal is stable at the wavevectors that were calculated, near the volume that zero-point motion gives it, and hasn't been tested elsewhere. It is stable throughout the zone in the learned potential PET-OMat, on a structure that the potential relaxed and DFT didn't. Left out are defects, melting and other changes of phase, and any anharmonicity beyond the modes' shift with strain."]}, "run_times": {"this_calculation": ["PBEsol single point, 48 runs: from 5 s (12 atoms, 192 k-points) to 72 s (48 atoms, 16 k-points) on 4 vCPUs (Intel Xeon), summing to 25 min.", "PBEsol single point, 6 runs (48 atoms, 3×3×3 k-mesh): 10 to 23 s each on 16 vCPUs, summing to 84 s.", "PBEsol relaxation (12 atoms, 4×4×4 k-mesh, 7 steps): 24 s on 4 vCPUs (Intel Xeon).", "The learned potential PET-OMat, relaxation, and quasi-harmonic phonons in supercells (12-atom unit cell): 49 s on 4 vCPUs (AMD EPYC).", "Together these used 2.1 vCPU-hours."]}}